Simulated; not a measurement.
{"formula": "Ba2MgAsP", "space_group": "Cmc2_1", "property": "orbital make-up of the electronic states", "method": {"name": "r²SCAN+rVV10, with Löwdin's projections of the states", "program": "our DFT code", "known_error": "In our tests on 61 crystals, our DFT code and VASP agreed within 0.05 eV on a centre and 1 point on a share nine times in ten, but another choice of orbitals often changes a share by 10 to 60% of itself, and typically moves a centre by 0.1 eV, or by 0.3 for an early metal's d and 0.7 for a metal's p."}, "notes": ["Our DFT code projects the states on free atoms' orbitals, made orthogonal by Löwdin's method, and our own script averages over energy, so counts and shares are approximate.", "A shell's centre is the mean energy of the middle 80% of its filled states, over all its element's atoms, and its marks are the means around their 10% and 90% points. Its count includes its share of the bonds, so a formally empty shell has one too.", "Energies are from the valence-band top, and states are counted down to −17 eV. A shell may have gaps between its marks, so its centre is a mean and needn't be a level. Weight in a distant band can pull a mark far out, and the centre too.", "The shares of the highest filled and the lowest empty state are means over any states that are degenerate with them. Those within 0.3 eV can differ, since a flatter band nearby can outweigh that state.", "The rest of the states lies in shells that aren't named, such as most elements' outer s, or in no orbital, as between the atoms. Most metals' empty p shells aren't projected on, so their neighbours' counts and shares take in part of that weight.", "The empty d shell of Ba is projected on for the shares, and not for the counts.", "The d shell of Ba is wide enough to take in part of the neighbours' states, so its weight in the filled states can be too high.", "These states are calculated without spin–orbit coupling, which would split Ba 5p."], "caution": "The crystal's structure or ground state is in some doubt; see the notes after the results.", "structure": {"cell": {"a": 4.509, "b": 17.039, "c": 8.137}, "sites": [["Ba", "4a", 0, 0.0446, 0], ["Ba", "4a", 0, 0.2064, 0.3359], ["Mg", "4a", 0, 0.4058, 0.1432], ["As", "4a", 0, 0.4427, 0.8047], ["P", "4a", 0, 0.1666, 0.7128]], "relaxed_in": "r²SCAN+rVV10", "starting_structure": "a calculated one from the Open Quantum Materials Database"}, "values": {"filled_shells": {"Ba 5p": {"electrons_per_atom": 6.0, "centre_eV": -13.05, "lower_mark_eV": -13.4, "upper_mark_eV": -12.3}, "As 4s": {"electrons_per_atom": 1.8, "centre_eV": -9.18, "lower_mark_eV": -10.4, "upper_mark_eV": -8.7}, "As 4p": {"electrons_per_atom": 5.0, "centre_eV": -1.18, "lower_mark_eV": -2.6, "upper_mark_eV": -0.5}, "P 3p": {"electrons_per_atom": 5.0, "centre_eV": -1.44, "lower_mark_eV": -2.9, "upper_mark_eV": -0.7}}, "shares_within_0.3_eV_of_the_valence_band_top_percent": {"As 4p": 69, "Ba 5d": 17, "P 3p": 10, "the rest": 4}, "shares_within_0.3_eV_of_the_conduction_band_bottom_percent": {"Ba 5d": 79, "P 3p": 3, "As 4p": 3, "As 4s": 1, "the rest": 14}, "shares_of_the_highest_filled_state_percent": {"As 4p": 75, "Ba 5d": 13, "P 3p": 8, "the rest": 4}, "shares_of_the_lowest_empty_state_percent": {"Ba 5d": 84, "P 3p": 3, "As 4p": 2, "the rest": 11}}, "ground_state": {"method": "r²SCAN+rVV10", "program": "our DFT code", "energy_above_hull_meV_per_atom": 1, "magnetic_order": "none"}, "notes_on_the_results": {"notes": ["The highest energy at which Ba 5p holds most of the states is −12.63 eV, and the next band begins 2.85 eV above that.", "The remaining notes are on the crystal's structure and ground state.", "At its size, the gap in r²SCAN+rVV10 is typically 20 to 40% too narrow, by our tests, and can be under half the real one."]}, "run_times": {"this_property": ["Our DFT code, r²SCAN+rVV10 single point with density of states, 2 runs (10 atoms, 108 k-points, 1,183-point k-mesh for the density of states): 39 to 58 s each on 16 vCPUs (AMD EPYC).", "Of these, the runs added for the analysis of the shells (methods run: r²SCAN+rVV10) used 10 vCPU-minutes.", "Of these, the runs added for the analysis of the band edges (methods run: r²SCAN+rVV10) used 15 vCPU-minutes.", "A calculation may also rest on runs that weren't added for it."]}}